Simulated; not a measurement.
{"formula": "SrTe", "space_group": "Fm-3m", "property": "shifts of the vibrations at Γ with pressure", "method": {"name": "harmonic modes at Γ, from force constants by displacements in r²SCAN+rVV10, in cells with 2% less and more volume, with the shape and atoms relaxed", "program": "The DFT code, with our own scripts for the modes and their slopes", "known_error": "In our tests on 14 insulators without moments, half of 62 measured slopes, all under 10 cm⁻¹ per GPa, were met within 0.4, and nine in ten within 1.1."}, "notes": ["A Grüneisen parameter is −d ln ν/d ln V, and a slope is that times the frequency over the bulk modulus, both at zero pressure and 0 K.", "In our tests, two codes' Grüneisen parameters differed by up to 0.15 for lines above 170 cm⁻¹, and mostly by up to 0.4 for those from 90 to 150, and none under 90 was compared. For a line near 90 cm⁻¹ that pressure softens fast, they were −5.9 and −4.4.", "Polar modes are taken at their transverse frequencies.", "The values leave out spin–orbit coupling.", "The remaining notes are on the crystal's structure and ground state.", "The gap in r²SCAN+rVV10 is typically 20 to 30% too narrow, by our tests.", "With spin–orbit coupling a gap in r²SCAN+rVV10 is usually too narrow, so it needn't be nearer the real one than the gap without."], "structure": {"cell": {"a": 6.666}, "sites": [["Sr", "4a", 0, 0, 0], ["Te", "4b", 0.5, 0.5, 0.5]], "relaxed_in": "r²SCAN+rVV10", "starting_structure": "a calculated one from the Materials Project"}, "values": {"highest_mode_slope_cm-1_per_GPa": 6.8, "highest_mode_gruneisen_parameter": 2.1, "least_gruneisen_parameter_of_modes_from_50_cm-1": 2.1, "modes": [{"frequency_cm-1": 122, "symmetry": "T1u", "allowed_in": "infrared", "gruneisen_parameter": 2.1, "slope_cm-1_per_GPa": 6.8, "kinetic_energy_and_motion": "Sr 59%, Te 41%"}], "bulk_modulus_GPa": 37}, "measured": ["Measured: bulk modulus 40 GPa (powder, high-pressure X-ray diffraction)."], "ground_state": {"method": "r²SCAN+rVV10", "program": "dft", "energy_above_hull_meV_per_atom": 0, "magnetic_order": "none"}, "notes_on_the_results": {"notes": ["A separate calculation of its harmonic spectrum, by frozen waves, found no imaginary mode at its own wavevectors."]}, "run_times": {"this_property": ["r²SCAN+rVV10 relaxation in a fixed cell, 3 runs (2 atoms, 8×8×8 k-mesh, 1 step): 7 s each on 4 vCPUs (AMD EPYC), summing to 21 s.", "r²SCAN+rVV10 finite-difference Γ-point phonons with their ground state, 3 runs (2 atoms, 6×6×6 k-mesh): 11 to 12 s each on 4 vCPUs (AMD EPYC), summing to 34 s.", "Together these used 3.7 vCPU-minutes."]}}